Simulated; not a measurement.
{"material": "amorphous Al₄₇Hf₃₆W₁₇ oxide", "nominal_atomic_percent": {"Al": 16.01, "Hf": 12.27, "O": 65.93, "W": 5.79}, "how_its_cells_were_made": "The learned potential PET-MAD-S 1.6 cooled 6 melts of about 100 atoms (starting temperature 3900 to 4400 K) at 87 to 97 K/ps, with its pressure corrected to DFT's, to 45% of their starting temperature, and then to 300 K in a few ps. VASP, in r²SCAN+rVV10 without spin, then relaxed each glass's atoms and volume at 0 K. Springs kept the hot anions from pairing. So fast a quench leaves more disorder than a real glass has, and the composition may really crystallise or unmix.", "cell": "Number 6 of 6. One cell's values scatter about the glass's.", "atoms_in_the_cell": {"Al": 16, "Hf": 12, "O": 66, "W": 6}, "structure": {"method": "A learned potential's quench, last relaxed in r²SCAN+rVV10 by our DFT code.", "cubic_cell_side_angstrom": 10.781, "positions_angstrom": {"Al": [[3.93, 8.78, 9.81], [2.25, 2.14, 9.43], [6.42, 5.76, 2.33], [7.79, 1.26, 9.23], [6.02, 8.8, 1.62], [10.16, 10.11, 8.63], [2.61, 2.25, 3.48], [5.56, 1.44, 2.76], [5.2, 8.89, 6.73], [0.83, 10.33, 2.98], [7.57, 9.97, 5.2], [5.15, 0.98, 9.73], [1.98, 4.91, 3.81], [3.21, 0.07, 7.86], [3.53, 8.06, 3.9], [8.62, 0.73, 3.38]], "Hf": [[9.06, 2.11, 6.6], [0.48, 8.2, 0.36], [7.75, 2.82, 0.93], [1.29, 3.7, 6.5], [5.74, 1.69, 6.38], [8.24, 7.38, 7.2], [8.78, 8.33, 2.39], [3.45, 10.29, 1.68], [0.75, 4.3, 1.13], [10.65, 1.14, 0.63], [7.13, 8.8, 9.65], [3.26, 6.7, 1.24]], "O": [[0.37, 9.95, 7.19], [1.98, 0.49, 8.98], [9.37, 0.91, 8.29], [2.51, 3.43, 4.85], [0.21, 4.94, 3.15], [9.75, 7.2, 3.8], [8.63, 0.68, 5.2], [2.44, 9.36, 3.29], [7.66, 9.14, 0.81], [7.48, 2.91, 5.42], [6.15, 10.38, 6.16], [10.58, 10.08, 10.34], [4.59, 1.18, 7.99], [2.09, 7.73, 6.66], [1.39, 5.26, 7.91], [1.14, 5.47, 5.3], [6.44, 2.06, 10.28], [2.81, 10.75, 6.14], [1.56, 0.25, 1.44], [1.07, 2.62, 10.65], [0.36, 1.66, 6.26], [9.84, 3.17, 1.34], [10.03, 3.84, 6.31], [3.84, 2.32, 10.29], [7.42, 1.74, 2.63], [8.01, 6.63, 9.33], [5.53, 10.5, 2.08], [7.92, 9.88, 3.44], [4.54, 8.2, 5.28], [10.12, 0.71, 2.55], [3.28, 7.1, 9.26], [9.44, 7.13, 0.79], [1.52, 0.98, 4.04], [2.95, 4.78, 0.19], [7.31, 2.05, 7.69], [4.98, 5.6, 1.34], [0.15, 9.78, 4.6], [8.04, 8.42, 5.64], [4.04, 9.32, 8.08], [5.64, 3.13, 1.62], [10.49, 5.2, 10.24], [2.31, 2.92, 7.91], [8.85, 8.93, 8.48], [6.91, 7.42, 2.49], [6.63, 10.64, 9.26], [5.9, 5.12, 3.88], [4.39, 8.23, 2.27], [3.75, 1.4, 2.46], [2.22, 3.66, 2.42], [4.15, 10.48, 10.48], [5.48, 4.57, 9.73], [2.59, 8.57, 0.39], [8.26, 3.92, 9.89], [0.52, 7.83, 9.08], [8.72, 1.27, 10.78], [5.42, 8.21, 10.67], [6.36, 8.08, 7.83], [2.92, 6.4, 3.29], [7.75, 5.02, 1.34], [5.23, 3.78, 6.29], [7.15, 5.7, 6.63], [10.68, 9.02, 2.07], [1.27, 6.42, 1.09], [5.32, 1.64, 4.48], [9.86, 6.49, 6.38], [8.44, 4.97, 4.43]], "W": [[1.83, 6.95, 8.16], [4.59, 3.91, 0.23], [10.05, 5.71, 4.72], [8.76, 5.52, 10.53], [6.62, 4.52, 5.43], [1.04, 0.04, 5.75]]}}, "density": {"method": "The volume that VASP's r²SCAN+rVV10 gave after the learned potential's quench.", "known_error": "It was 4% from the measured density (root mean square) in 45 oxide glasses and dense films.", "g_per_cm3": 6.27}, "thermal_conductivity": {"method": "Calculated by the harmonic theory of Allen and Feldman, in r²SCAN+rVV10 without spin, by our plane-wave PAW DFT code. That relaxed the cell's atoms again at its volume, to 0.003 eV/Å, and found its force constants by perturbation theory, at 500 eV and Γ. They were interpolated to 4×4×4 wavevectors, with the long-ranged forces of the Born charges. A mode's diffusivity sums its couplings to the others by the heat flux, and we gave that sum's delta function a Gaussian's standard deviation of 1.3 meV, which is four spacings of the lower half of the modes. The modes have Bose–Einstein statistics, and the structure is frozen at every temperature. Anharmonicity, the long free paths of sound waves, any electrons' heat and a film's interfaces are left out.", "known_error": "It usually reads low, and it failed its check on films. For about 55 bulk oxide glasses at room temperature, it gave a median 0.8 of the measured value, and 0.65 to 1.1 for eight in ten. About a quarter of those were measured as diffusivities, which we multiplied by our own heat capacities. For 19 oxide and nitride films the median was 0.8 too, but that range was 0.5 to 1.6, and it predicted the changes between one laboratory's films no better than assuming none. In–Zn and In–Ga–Zn oxides read 0.45 to 0.75, and no oxide of Hf or Zr could be checked. Other temperatures are nearly unchecked, and the cold values can be much lower still, as Si₃N₄'s was at 100 K.", "at_300_k_w_per_m_k": 0.713, "along_x_y_and_z_at_300_k_w_per_m_k": [0.735, 0.743, 0.662], "by_temperature_w_per_m_k": {"100 K": 0.318, "150 K": 0.46, "200 K": 0.569, "250 K": 0.652, "300 K": 0.713, "400 K": 0.794, "500 K": 0.841, "600 K": 0.871}}, "dielectric_response": {"method": "Perturbation theory in r²SCAN+rVV10 by our DFT code, on a shifted 2×2×2 mesh, with the ions' part from the harmonic modes at Γ. One soft mode can dominate that part in a cell.", "known_error": "These weren't themselves checked against measurements. In 356 oxide cells both constants were a median 2% above those of a method in VASP, whose static constant erred by about 25% against measured oxides. That one was 1.6 to 1.8 times too high for five of nine films with much La or Zr, and only 0.4 to 0.6 of the four highest measured constants, those of Nb₂O₅, SrTa₂O₆, LaLuO₃ and a bismuth borate.", "electronic_dielectric_constant": 3.56, "static_dielectric_constant": 12.2, "mean_born_charges_e": {"Al": 3.03, "Hf": 4.89, "O": -2.09, "W": 5.09}}, "run_times": ["r²SCAN+rVV10 relaxation, perturbation theory with a field and Allen–Feldman sums in our DFT code (100 atoms): 597 s on 16 vCPUs (AMD EPYC)."]}